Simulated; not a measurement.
{"material": "amorphous Al₇₈P₂₂ oxide", "family": "silicate glasses and oxynitrides", "design": {"base": "Al", "second": "P", "second_percent": 22, "third": null, "third_percent": 0, "fourth": null, "fourth_percent": 0, "nitrogen": 0}, "nominal_atomic_percent": {"Al": 28.68, "O": 63.24, "P": 8.09}, "method": "One cell of this glass, which learned potentials quenched from the melt and DFT then relaxed. One cell's values scatter about the glass's. Springs kept the hot anions from pairing. So fast a quench leaves more disorder than a real glass has, and the composition may really crystallise or unmix. VASP then calculated the cells in r²SCAN+rVV10 at one k-point, without spin. A cell counts as relaxed if no force is over 0.15 eV/Å. A learned potential proposes how the ions follow a strain or a field, and directions in which it slides are pinned. That can leave one cell's modulus a fifth too high. The moduli are Voigt's averages, an upper bound. Neighbours are counted within 1.32 times the cation's usual distance to its three nearest anions, and their means are over the cations. The mean bond length averages each kind of bond's median. The formation energy is from the elements' crystals and molecules, whose runs had their own cutoff and k-meshes, with no correction. The electrons' responses are plain r²SCAN's. The spectrum is of independent electrons on a finer mesh, with the empty bands raised by HSE06's shift. Tauc's line is fitted where α is 30,000 to 200,000 per cm, and no gap is given where it ends well below the cells' lowest transitions. The index is at 633 nm, from ε∞ in a finite field, with that spectrum's dispersion.", "check_against_measurements": {"summary": "Against measurements on dense films and bulk glasses of oxides and oxynitrides, this method's mean error, and its root-mean-square error in a change, were: density 1% low and 5% (45 cases); Young's modulus 18% low and 21% (29 cases); index 1% high and 3% (34 cases); dielectric constant κ 3% low and 37% (76 cases); Tauc gap 13% low and 23% (31 cases, and 1 with no value). Over amorphous materials of all sorts, they were 1% high and 2% for 50 bond lengths, and 1% high and 13% for 53 coordination numbers. No formation energy or thermal conductivity was compared.", "properties": {"density": {"bar": "met", "least_change_taken_as_resolved": "12%"}, "Young's modulus": {"bar": "missed, with an error in a change of 21% (23% among films), against a bar of 11% and 64% for predicting no change", "least_change_taken_as_resolved": "26%"}, "refractive index": {"bar": "missed, with an error in a change of 4.1% among films, against a bar of 3.5% and 19% for predicting no change", "least_change_taken_as_resolved": "7%"}, "dielectric constant κ": {"bar": "missed, with an error in a change of 37% (45% among films), against a bar of 15% and 90% for predicting no change", "least_change_taken_as_resolved": "45%"}, "Tauc gap": {"bar": "missed, with an error in a change of 23%, against a bar of 9% and 39% for predicting no change", "least_change_taken_as_resolved": "26%"}, "mean bond length": {"bar": "missed, with an error in a change of 2.7% among films, against a bar of 2% and 22% for predicting no change", "least_change_taken_as_resolved": "4%"}, "mean coordination number": {"bar": "missed, with an error in a change of 13% (15% among films), against a bar of 10% and 69% for predicting no change", "least_change_taken_as_resolved": "17%"}}}, "atoms_in_the_cell": {"Al": 28, "O": 62, "P": 8}, "density_g_per_cm3": 2.918, "youngs_modulus_gpa": 114.701, "mean_coordination": 4.389, "mean_bond_length_angstrom": 1.745, "formation_energy_ev_per_atom": -2.995, "bulk_modulus_gpa": 78.711, "shear_modulus_gpa": 45.62, "failures": [], "structure_from_the_learned_potential": {"cubic_cell_side_angstrom": 10.429, "positions_angstrom": {"Al": [[3.999, 3.765, 0.655], [6.667, 9.155, 10.353], [8.718, 8.155, 8.801], [1.114, 4.235, 0.182], [8.039, 2.199, 6.676], [6.298, 7.793, 7.568], [3.45, 9.272, 3.662], [4.856, 2.315, 6.903], [6.275, 8.663, 3.197], [0.024, 6.102, 8.478], [2.224, 3.948, 6.119], [8.778, 2.303, 0.603], [1.682, 7.5, 9.78], [5.098, 0.469, 1.419], [4.641, 5.668, 3.101], [6.125, 3.289, 2.152], [8.857, 2.482, 3.551], [8.636, 5.627, 6.476], [2.573, 0.98, 2.357], [2.447, 0.842, 5.818], [6.495, 10.366, 7.112], [8.164, 9.426, 5.354], [6.063, 2.071, 9.468], [2.971, 1.67, 9.641], [8.894, 3.695, 8.85], [8.249, 6.18, 0.421], [6.395, 1.096, 4.358], [10.407, 8.244, 3.715]], "O": [[7.347, 9.304, 8.61], [10.099, 3.27, 10.311], [4.82, 8.411, 4.081], [9.8, 9.119, 2.316], [6.218, 9.391, 1.62], [4.425, 4.079, 2.354], [5.995, 0.474, 10.258], [7.218, 10.012, 3.965], [9.164, 0.598, 0.809], [7.986, 6.975, 7.614], [10.311, 5.813, 6.832], [1.238, 4.49, 1.929], [3.247, 5.181, 6.776], [2.687, 0.321, 4.21], [5.706, 1.616, 2.81], [8.635, 5.701, 2.089], [4.98, 9.248, 7.861], [6.647, 5.569, 0.139], [6.749, 8.786, 6.196], [4.181, 5.515, 10.384], [3.61, 1.659, 0.971], [9.526, 2.1, 7.902], [6.573, 1.75, 7.712], [10.151, 3.597, 3.707], [4.386, 2.184, 8.64], [0.048, 7.85, 8.946], [8.225, 4.008, 7.177], [2.862, 8.05, 8.608], [8.162, 7.9, 0.047], [5.394, 0.909, 5.809], [0.765, 1.232, 6.276], [1.393, 1.447, 8.727], [6.556, 4.896, 3.133], [1.87, 2.426, 3.075], [8.4, 5.501, 4.702], [3.278, 10.305, 9.428], [5.539, 7.684, 9.876], [5.414, 3.96, 6.499], [1.85, 4.441, 4.473], [1.867, 8.418, 3.485], [0.43, 6.706, 2.933], [7.746, 2.707, 9.712], [3.711, 10.012, 2.115], [7.372, 7.314, 3.456], [1.295, 5.75, 9.652], [2.98, 6.291, 2.851], [2.542, 3.401, 10.145], [5.374, 6.368, 7.185], [7.962, 2.847, 2.072], [3.187, 2.42, 6.143], [9.709, 0.983, 3.227], [9.115, 5.41, 9.474], [1.085, 0.355, 1.584], [5.628, 3.11, 0.434], [1.015, 3.495, 7.327], [2.825, 9.967, 6.943], [5.269, 6.811, 1.803], [7.672, 2.348, 4.839], [1.882, 7.682, 1.067], [8.155, 0.408, 6.402], [4.749, 5.71, 4.851], [9.611, 8.554, 5.146]], "P": [[1.829, 7.151, 2.502], [3.468, 9.413, 8.22], [0.61, 2.027, 7.578], [10.059, 0.15, 1.981], [7.768, 5.851, 3.356], [5.366, 6.402, 0.318], [1.184, 3.749, 3.28], [4.708, 5.319, 6.314]]}}, "structure_relaxed_by_dft": {"cubic_cell_side_angstrom": 10.432, "positions_angstrom": {"Al": [[4.001, 3.781, 0.647], [6.671, 9.155, 10.364], [8.72, 8.16, 8.804], [1.115, 4.24, 0.184], [8.044, 2.2, 6.68], [6.305, 7.793, 7.557], [3.443, 9.279, 3.669], [4.86, 2.319, 6.907], [6.28, 8.671, 3.21], [0.032, 6.104, 8.472], [2.222, 3.955, 6.123], [8.777, 2.305, 0.6], [1.682, 7.498, 9.783], [5.096, 0.458, 1.416], [4.637, 5.666, 3.107], [6.117, 3.285, 2.154], [8.85, 2.487, 3.548], [8.642, 5.627, 6.475], [2.571, 0.973, 2.346], [2.454, 0.844, 5.82], [6.5, 10.369, 7.123], [8.177, 9.436, 5.363], [6.066, 2.074, 9.471], [2.973, 1.667, 9.644], [8.9, 3.698, 8.851], [8.262, 6.18, 0.423], [6.389, 1.094, 4.359], [10.412, 8.245, 3.712]], "O": [[7.344, 9.304, 8.615], [10.101, 3.271, 10.323], [4.823, 8.432, 4.092], [9.79, 9.126, 2.322], [6.221, 9.387, 1.628], [4.418, 4.081, 2.352], [6.003, 0.474, 10.264], [7.226, 10.019, 3.973], [9.166, 0.599, 0.805], [7.993, 6.977, 7.614], [10.32, 5.811, 6.825], [1.251, 4.506, 1.93], [3.248, 5.193, 6.767], [2.681, 0.33, 4.205], [5.702, 1.611, 2.809], [8.629, 5.708, 2.097], [4.981, 9.239, 7.86], [6.654, 5.585, 0.144], [6.759, 8.795, 6.196], [4.187, 5.525, 10.384], [3.611, 1.643, 0.963], [9.535, 2.098, 7.908], [6.572, 1.751, 7.714], [10.153, 3.595, 3.684], [4.387, 2.187, 8.641], [0.047, 7.852, 8.956], [8.237, 4.006, 7.176], [2.853, 8.057, 8.605], [8.166, 7.902, 0.048], [5.393, 0.916, 5.81], [0.772, 1.235, 6.281], [1.394, 1.446, 8.733], [6.555, 4.885, 3.132], [1.865, 2.425, 3.043], [8.39, 5.499, 4.705], [3.29, 10.31, 9.419], [5.535, 7.693, 9.895], [5.409, 3.964, 6.503], [1.85, 4.423, 4.469], [1.861, 8.424, 3.482], [0.433, 6.705, 2.936], [7.747, 2.711, 9.71], [3.711, 10.003, 2.115], [7.35, 7.304, 3.463], [1.299, 5.749, 9.649], [2.98, 6.299, 2.871], [2.541, 3.397, 10.157], [5.379, 6.371, 7.182], [7.952, 2.843, 2.067], [3.188, 2.426, 6.15], [9.707, 0.992, 3.216], [9.123, 5.412, 9.473], [1.08, 0.34, 1.584], [5.625, 3.114, 0.433], [1.019, 3.494, 7.336], [2.834, 9.975, 6.945], [5.261, 6.805, 1.811], [7.67, 2.346, 4.841], [1.887, 7.664, 1.069], [8.163, 0.412, 6.412], [4.767, 5.714, 4.854], [9.614, 8.551, 5.147]], "P": [[1.833, 7.15, 2.507], [3.471, 9.411, 8.218], [0.613, 2.026, 7.584], [10.057, 0.149, 1.98], [7.759, 5.848, 3.361], [5.37, 6.41, 0.326], [1.186, 3.746, 3.269], [4.711, 5.324, 6.315]]}}, "run_times": ["melt and quench on the learned potential PET-MAD-S 1.6 (with VASP's single points, to correct its pressure), 6 runs (98 to 103 atoms): 4,398 to 6,075 s each on 4 vCPUs (AMD EPYC, Intel Xeon).", "r²SCAN+rVV10 relaxation in VASP, 6 runs (98 to 103 atoms): 213 to 410 s each on 16 vCPUs (AMD EPYC, Intel Xeon).", "r²SCAN response to a field in VASP, 4 runs (98 atoms): 387 to 939 s each on 16 vCPUs (AMD EPYC, Intel Xeon).", "r²SCAN+rVV10 force constants in VASP, 4 runs (98 atoms): 372 to 569 s each on 16 vCPUs (AMD EPYC).", "r²SCAN+rVV10 elastic constants in VASP, 6 runs (98 to 103 atoms): 604 to 1,687 s each on 16 vCPUs (AMD EPYC, Intel Xeon).", "HSE06 levels in VASP, 4 runs (98 atoms): 120 to 176 s each on 16 vCPUs (AMD EPYC, Intel Xeon).", "r²SCAN optical spectrum in VASP, 4 runs (98 atoms): 481 to 1,024 s each on 16 vCPUs (AMD EPYC)."]}